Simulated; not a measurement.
{"formula": "CmHBr2", "space_group": "P6_3/mmc", "property": "lattice thermal conductivity", "of": {"temperature_K": 300}, "method": {"name": "the phonons' Boltzmann equation with three-phonon, four-phonon and isotope scattering but none by spins, and wave-like tunnelling between branches, on forces from r²SCAN+rVV10", "program": "The DFT code, phono3py 4.13 and FourPhonon 1.3, with our own scripts for the force constants", "known_error": "In our test of r²SCAN+rVV10 near 300 K on 14 crystals of layers or chains, and none of molecules, it was typically a factor of 1.4 from the measured value, and mostly too high. None of those was a metal or a magnet, or held hydrogen."}, "notes": ["The crystal is taken as perfectly ordered, and any mixing of its elements on one kind of site, as in a solid solution, would usually lower the conductivity, and greatly if their masses differ widely.", "The conductivity is a mean over directions, for the perfect lattice as it is at 0 K, whether or not that survives to this temperature.", "The force constants were fitted to the forces in 40 randomly displaced supercells, with Born charges found by perturbation theory with PBEsol+U, on the crystal as relaxed in that, with a U of 4 eV on Cm.", "Across weak bonds the value is the least sure: in three layered crystals, other random supercells moved it by 11 to 24%, and the ratio of the best direction to the worst by up to 37%.", "The strongest bonds set the cubic forces' share, which says little of a loosely held atom.", "The carriers' medians are weighted by the heat that each mode carries, and that of the free path needn't be the product of the other two. These medians follow whichever modes still carry the heat, so more scattering can raise them.", "The carriers' speed along a direction is only its part that way, and the figures that name no direction are of the mean.", "Branches are counted from the lowest at each wavevector.", "The phonons' mesh has 1,445 wavevectors, and a listed mode's share of the heat is that of all its equivalent wavevectors together. The modes nearest Γ also stand for the longer waves that the mesh misses, so their shares, and those of the lowest frequencies, depend on the mesh.", "The grains' walls are taken to scatter every phonon. The values by axis within one grain include tunnelling.", "Hydrogen's zero-point motion is large, and its effect on the force constants is left out. In our test, r²SCAN gave LiH 1.5 times its measured conductivity, and NaH 3 times a pressed pellet's.", "The heat capacity and the diffusivity too are the vibrations' alone.", "Cm is taken as one isotope, and the defects that radioactive decay leaves in a real crystal, which lower its conductivity, are left out.", "Wavevectors q are in the reciprocal axes of the conventional cell.", "The vibrations are calculated without spin–orbit coupling, which can shift them with such heavy atoms.", "We haven't tested the vibrations of any compound of Np, Pu, Am or Cm against measurement.", "The remaining notes are on the crystal's structure and ground state.", "Nearly all the compounds of Cm from which the hull is built are copies of like elements' compounds, so a missing competing phase is likelier than usual.", "The gap of a halide in r²SCAN+rVV10 is typically 25 to 35% too narrow, by our tests.", "With spin–orbit coupling a gap in r²SCAN+rVV10 is usually too narrow, so it needn't be nearer the real one than the gap without.", "r²SCAN+rVV10 can choose the wrong magnetic order, or give one to a crystal that really has none."], "values": {"conductivity_W_per_m_K": 8.1, "conductivity_by_axis_W_per_m_K": {"a": 12, "b": 12, "c": 1.1}, "isotopically_pure_conductivity_W_per_m_K": 8.2, "conductivity_in_100_nm_grains_W_per_m_K": 5.1, "conductivity_by_axis_within_one_100_nm_grain_W_per_m_K": {"a": 7.3, "b": 7.3, "c": 0.58}, "frequency_below_which_heat_is_carried_in_100_nm_grains_cm-1": {"50%": 60, "90%": 102}, "percent_of_heat_by_the_lowest_three_branches_in_100_nm_grains": 36, "lattice_thermal_diffusivity_mm2_per_s": 5.8, "isochoric_heat_capacity_MJ_per_m3_K": 1.39, "heat_carriers": {"median_free_path_nm": 42, "median_speed_km_per_s": 2.0, "median_lifetime_ps": 18, "percent_of_heat_capacity_that_carries_half_the_heat": 4.3}, "heat_carriers_along_the_best_direction": {"median_speed_km_per_s": 1.8, "median_lifetime_ps": 18, "percent_of_heat_capacity_that_carries_half_the_heat": 2.7}, "heat_carriers_along_the_worst_direction": {"median_speed_km_per_s": 1.0, "median_lifetime_ps": 57, "percent_of_heat_capacity_that_carries_half_the_heat": 0.21}, "frequency_below_which_heat_is_carried_cm-1": {"50%": 54, "90%": 97}, "percent_of_heat_by_frequency_cm-1": {"0 to 20": 7, "20 to 40": 30, "40 to 60": 21, "60 to 80": 17, "80 to 100": 17, "100 to 120": 5, "over 120": 2}, "percent_of_heat_by_branch": {"1": 9, "2": 9, "3": 15, "4": 23, "5": 22, "6": 16, "7 to 24": 4}, "modes_that_carry_the_most_heat": [{"branch": 4, "at": "q = (1/17, 0, 1/5)", "equivalent_wavevectors": 12, "frequency_cm-1": 22, "speed_km_per_s": 3.4, "lifetime_ps": 120, "percent_of_heat": 5.1}, {"branch": 4, "at": "q = (1/17, 0, 0)", "equivalent_wavevectors": 6, "frequency_cm-1": 21, "speed_km_per_s": 3.5, "lifetime_ps": 160, "percent_of_heat": 4.2}, {"branch": 5, "at": "q = (1/17, 0, 2/5)", "equivalent_wavevectors": 12, "frequency_cm-1": 24, "speed_km_per_s": 2.8, "lifetime_ps": 75, "percent_of_heat": 1.9}, {"branch": 5, "at": "q = (2/17, 1/17, 1/5)", "equivalent_wavevectors": 24, "frequency_cm-1": 53, "speed_km_per_s": 3.2, "lifetime_ps": 21, "percent_of_heat": 1.2}, {"branch": 2, "at": "q = (1/17, 0, 1/5)", "equivalent_wavevectors": 12, "frequency_cm-1": 14, "speed_km_per_s": 2.1, "lifetime_ps": 69, "percent_of_heat": 1.1}, {"branch": 5, "at": "q = (2/17, 1/17, 2/5)", "equivalent_wavevectors": 24, "frequency_cm-1": 54, "speed_km_per_s": 3.1, "lifetime_ps": 20, "percent_of_heat": 1.1}, {"branch": 6, "at": "q = (2/17, 1/17, 2/5)", "equivalent_wavevectors": 24, "frequency_cm-1": 54, "speed_km_per_s": 3.0, "lifetime_ps": 20, "percent_of_heat": 1.1}, {"branch": 2, "at": "q = (1/17, 1/17, 1/5)", "equivalent_wavevectors": 12, "frequency_cm-1": 23, "speed_km_per_s": 2.1, "lifetime_ps": 69, "percent_of_heat": 1.0}], "heat_capacity_weighted_anharmonic_linewidth_percent_of_frequency": 1.1, "cubic_forces_at_classical_thermal_displacements_percent_of_harmonic": 17, "four_phonon_percent_of_heat_carrying_phonons_scattering": 6, "tunnelling_percent_of_conductivity": 0}, "structure": {"cell": {"a": 3.907, "c": 14.011}, "sites": [["Cm", "2b", 0, 0, 0.25], ["H", "2c", "1/3", "2/3", 0.25], ["Br", "4f", "1/3", "2/3", 0.6116]], "relaxed_in": "r²SCAN+rVV10", "starting_structure": "a calculated one, made by putting other elements into a structure from the Materials Project or the Crystallography Open Database, with its cell estimated from like compounds, by learned potentials and a fit to DFT's volumes"}, "ground_state": {"method": "r²SCAN+rVV10", "program": "dft", "energy_above_hull_meV_per_atom": 0, "magnetic_order": "antiferromagnetic"}, "notes_on_the_results": {"notes": ["The forces are those of the antiferromagnetic state that was calculated, at 0 K. Its spins then have less symmetry than the crystal, so the fit averages the force constants over their domains, and misses the harmonic forces by 0.6%. Heat that the spins carry is left out, and so is their scattering of phonons. That scattering would lower the lattice's part, above all where the spins are disordered. In our test at 300 K, MnF₂, MnO and MnTe, and NiO and Fe₂O₃ with a U, came out at 0.7 to 1.4 times their measured conductivities, but Cr₂O₃ at 3.4 times.", "The conductivity would be 8% higher without four-phonon scattering, and 9% lower in the relaxation-time approximation.", "Our own correction for the longest sound waves, which phono3py's mesh samples poorly, gives 6% of the conductivity.", "By the fitted force constants, the lowest optical mode at Γ is 16 cm⁻¹, moving the atoms mostly perpendicular to c, with 63% of its kinetic energy on Cm and 37% on Br; and the lowest mode of the waves that double the cell, at A, is 11 cm⁻¹, moving the atoms mostly perpendicular to c, with 62% of its kinetic energy on Cm and 38% on Br. Under 40 cm⁻¹ the fit can be off by tens of cm⁻¹, and can hide a weak instability. A mode can be low because its atoms are heavy, so these shares needn't show which atom is held most loosely.", "A separate calculation of its harmonic spectrum, by frozen waves, found no imaginary mode at its own wavevectors."]}, "run_times": {"this_property": ["Drawing of randomly displaced supercells: 1 s on 4 vCPUs (AMD EPYC).", "r²SCAN+rVV10 single point, 44 runs (spin-polarised): from 53 s (48 atoms, 4 k-points) to 5.3 min (80 atoms, 2 k-points) on 16 vCPUs, summing to 1.9 h.", "PBEsol+U single point (16 atoms, 24 k-points, spin-polarised): 30 s on 4 vCPUs (Intel Xeon).", "PBEsol+U relaxation (16 atoms, 24 k-points, spin-polarised, 12 steps): 4.3 min on 4 vCPUs (Intel Xeon).", "PBEsol+U relaxation (16 atoms, 112 k-points, spin-polarised, 2 steps): 26 s on 16 vCPUs (Intel Xeon).", "PBEsol+U single point with band energies (16 atoms, 112 k-points, bands at 76 k-points, spin-polarised): 19 s on 16 vCPUs (AMD EPYC).", "PBEsol+U single point with band energies (16 atoms, 112 k-points, bands at 5 k-points, spin-polarised): 62 s on 4 vCPUs (Intel Xeon).", "PBEsol+U DFPT permittivity and Born charges with their ground state (16 atoms, 24 k-points, 6×6×6 k-mesh for the field's response in a reduced basis, spin-polarised): 4.1 min on 16 vCPUs (Intel Xeon).", "phono3py and FourPhonon, phonon Boltzmann transport with three-phonon scattering and randomly sampled four-phonon processes, after a fit of force constants to given forces (8 atoms, 1,445 three-phonon q-points): 6.0 min on 16 vCPUs (AMD EPYC).", "Together these used 33 vCPU-hours."]}}